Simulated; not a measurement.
{"series": "exchange with a surface group, as the crystal changes (reaction: GeH₄(g) + NH₂* → NH(GeH₃)* + H₂(g); face: (0001); cover of the other sites: H; other atom's group: H)", "what_changes": "the crystal", "about": "These values are gathered from the members' own records, and the series may have further members that aren't given here. A pair of members is compared in the methods that have both. The methods disagree on it if two put it in opposite orders, each by more than any stated margin, and it's otherwise too close to tell if one is within that margin. Signs are counted likewise. A percentage is null where the mean size is within the margin. Agreement between methods doesn't show that they're right.", "quantities": [{"quantity": "the barrier from the lowest earlier minimum on the surface to the saddle, in eV"}, {"quantity": "the largest rise on the whole way from the reactants to the products, any desorption included, in eV"}, {"quantity": "the saddle's energy from the gas, in eV"}, {"quantity": "the adsorption energy, in eV", "methods_and_checks": ["Plane-wave PAW DFT on slabs in the DFT code, with no zero-point terms. A learned potential proposed the structures, r²SCAN+rVV10 converged them, and any other method is a single point on those. This sort of step hasn't been checked against measurements. Where 17 of our saddles' energies from the gas were set against experiments, mostly for small molecules on silicon and metals, r²SCAN+rVV10 was off by 0.38 eV on average (70% of their mean size), and too low in 16. On the same structures the error was 0.30 eV (55%) in rev-vdW-DF2, 0.28 eV (51%) in RPBE. RPBE has no dispersion term, so can put a state that dispersion binds, as it does a large adsorbed molecule, far too high. The methods' agreement is therefore also counted without it."], "members": [{"member": "AlN, at a surface Al atom, with one top atom in four uncovered", "note": "Its own record lists a doubt.", "r²SCAN+rVV10": -0.83, "HSE06-D3(BJ)": -0.94, "rev-vdW-DF2": -0.77, "RPBE": -0.25, "ωB97M-V": -0.88}, {"member": "GaN, at a surface Ga atom, with one top atom in four uncovered", "note": "Its own record lists a doubt. Its barrier is out of a deeper well, in which a ligand has passed to the surface.", "r²SCAN+rVV10": -0.62, "HSE06-D3(BJ)": -0.71, "rev-vdW-DF2": -0.52, "RPBE": 0.02, "ωB97M-V": -0.63}, {"member": "InN, at a surface In atom, with one top atom in four uncovered", "note": "Its own record lists a doubt. Its barrier is out of a deeper well, in which a ligand has passed to the surface.", "r²SCAN+rVV10": -0.53, "HSE06-D3(BJ)": -0.63, "rev-vdW-DF2": -0.44, "RPBE": 0.03, "ωB97M-V": -0.58}], "agreement": {"margin": 0.03, "all methods but RPBE": {"on_each_member's_sign": {"agree": 3, "disagree": 0}, "on_each_pair's_order": {"agree": 3, "disagree": 0}}, "all methods": {"on_each_member's_sign": {"agree": 1, "disagree": 0, "too_close_to_tell": 2}, "on_each_pair's_order": {"agree": 2, "disagree": 0, "too_close_to_tell": 1}}, "HSE06-D3(BJ) against r²SCAN+rVV10": {"on_each_member's_sign": {"agree": 3, "disagree": 0}, "on_each_pair's_order": {"agree": 3, "disagree": 0}, "mean_difference": -0.1, "mean_absolute_difference_as_percent_of_the_mean_size": 15.2, "mean_absolute_difference_in_changes_between_members_as_percent_of_their_mean_size": 6.7}, "rev-vdW-DF2 against r²SCAN+rVV10": {"on_each_member's_sign": {"agree": 3, "disagree": 0}, "on_each_pair's_order": {"agree": 3, "disagree": 0}, "mean_difference": 0.0833, "mean_absolute_difference_as_percent_of_the_mean_size": 12.6, "mean_absolute_difference_in_changes_between_members_as_percent_of_their_mean_size": 13.3}, "ωB97M-V against r²SCAN+rVV10": {"on_each_member's_sign": {"agree": 3, "disagree": 0}, "on_each_pair's_order": {"agree": 3, "disagree": 0}, "mean_difference": -0.0367, "mean_absolute_difference_as_percent_of_the_mean_size": 5.6, "mean_absolute_difference_in_changes_between_members_as_percent_of_their_mean_size": 13.3}, "RPBE against r²SCAN+rVV10": {"on_each_member's_sign": {"agree": 1, "disagree": 0, "too_close_to_tell": 2}, "on_each_pair's_order": {"agree": 2, "disagree": 0, "too_close_to_tell": 1}, "mean_difference": 0.593, "mean_absolute_difference_as_percent_of_the_mean_size": 89.9, "mean_absolute_difference_in_changes_between_members_as_percent_of_their_mean_size": 26.7}}}, {"quantity": "the reaction energy, in eV", "methods_and_checks": ["Plane-wave PAW DFT on slabs in the DFT code, with no zero-point terms. A learned potential proposed the structures, r²SCAN+rVV10 converged them, and any other method is a single point on those. This sort of step hasn't been checked against measurements. Where 17 of our saddles' energies from the gas were set against experiments, mostly for small molecules on silicon and metals, r²SCAN+rVV10 was off by 0.38 eV on average (70% of their mean size), and too low in 16. On the same structures the error was 0.30 eV (55%) in rev-vdW-DF2, 0.28 eV (51%) in RPBE. RPBE has no dispersion term, so can put a state that dispersion binds, as it does a large adsorbed molecule, far too high. The methods' agreement is therefore also counted without it."], "members": [{"member": "AlN, at a surface Al atom, with one top atom in four uncovered", "note": "Its own record lists a doubt.", "r²SCAN+rVV10": 0.1, "HSE06-D3(BJ)": 0.04, "rev-vdW-DF2": 0.13, "RPBE": 0.55, "ωB97M-V": 0.11}, {"member": "GaN, at a surface Ga atom, with one top atom in four uncovered", "note": "Its own record lists a doubt. Its barrier is out of a deeper well, in which a ligand has passed to the surface.", "r²SCAN+rVV10": -0.05, "HSE06-D3(BJ)": -0.09, "rev-vdW-DF2": 0.02, "RPBE": 0.43, "ωB97M-V": -0.01}, {"member": "InN, at a surface In atom, with one top atom in four uncovered", "note": "Its own record lists a doubt. Its barrier is out of a deeper well, in which a ligand has passed to the surface.", "r²SCAN+rVV10": 0.31, "HSE06-D3(BJ)": 0.27, "rev-vdW-DF2": 0.29, "RPBE": 0.58, "ωB97M-V": 0.33}], "agreement": {"margin": 0.03, "all methods but RPBE": {"on_each_member's_sign": {"agree": 2, "disagree": 0, "too_close_to_tell": 1}, "on_each_pair's_order": {"agree": 3, "disagree": 0}}, "all methods": {"on_each_member's_sign": {"agree": 2, "disagree": 1}, "on_each_pair's_order": {"agree": 2, "disagree": 0, "too_close_to_tell": 1}}, "HSE06-D3(BJ) against r²SCAN+rVV10": {"on_each_member's_sign": {"agree": 3, "disagree": 0}, "on_each_pair's_order": {"agree": 3, "disagree": 0}, "mean_difference": -0.0467, "mean_absolute_difference_as_percent_of_the_mean_size": 30.4, "mean_absolute_difference_in_changes_between_members_as_percent_of_their_mean_size": 5.6}, "rev-vdW-DF2 against r²SCAN+rVV10": {"on_each_member's_sign": {"agree": 2, "disagree": 0, "too_close_to_tell": 1}, "on_each_pair's_order": {"agree": 3, "disagree": 0}, "mean_difference": 0.0267, "mean_absolute_difference_as_percent_of_the_mean_size": 26.1, "mean_absolute_difference_in_changes_between_members_as_percent_of_their_mean_size": 25.0}, "ωB97M-V against r²SCAN+rVV10": {"on_each_member's_sign": {"agree": 2, "disagree": 0, "too_close_to_tell": 1}, "on_each_pair's_order": {"agree": 3, "disagree": 0}, "mean_difference": 0.0233, "mean_absolute_difference_as_percent_of_the_mean_size": 15.2, "mean_absolute_difference_in_changes_between_members_as_percent_of_their_mean_size": 8.3}, "RPBE against r²SCAN+rVV10": {"on_each_member's_sign": {"agree": 2, "disagree": 1}, "on_each_pair's_order": {"agree": 2, "disagree": 0, "too_close_to_tell": 1}, "mean_difference": 0.4, "mean_absolute_difference_as_percent_of_the_mean_size": 260.9, "mean_absolute_difference_in_changes_between_members_as_percent_of_their_mean_size": 58.3}}}]}